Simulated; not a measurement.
{"formula": "K3Zn2F7", "space_group": "I4/mmm", "property": "orbital make-up of the electronic states", "method": {"name": "r²SCAN, with Löwdin's projections of the states", "program": "our DFT code", "known_error": "In our tests on 61 crystals, our DFT code and VASP agreed within 0.05 eV on a centre and 1 point on a share nine times in ten, but another choice of orbitals often changes a share by 10 to 60% of itself, and typically moves a centre by 0.1 eV, or by 0.3 for an early metal's d and 0.7 for a metal's p."}, "notes": ["Our DFT code projects the states on free atoms' orbitals, made orthogonal by Löwdin's method, and our own script averages over energy, so counts and shares are approximate.", "A shell's centre is the mean energy of the middle 80% of its filled states, over all its element's atoms, and its marks are the means around their 10% and 90% points. Its count includes its share of the bonds, so a formally empty shell has one too.", "What a shell has below the lowest energy that is counted, as in the 2s bands of N, O and F, is left out, so its count can be short.", "In our tests against measurement (in arXiv:1505.05245 and arXiv:2007.11150), r²SCAN put the d states of Zn and Cd 1.6 to 3.2 eV too high.", "Energies are from the valence-band top, and states are counted down to −12 eV, or −17 for K 3p and Zn 3d. A shell may have gaps between its marks, so its centre is a mean and needn't be a level. Weight in a distant band can pull a mark far out, and the centre too.", "The shares of the highest filled and the lowest empty state are means over any states that are degenerate with them. Those within 0.3 eV can differ, since a flatter band nearby can outweigh that state.", "The remaining notes are on the crystal's structure and ground state.", "The gap of a halide in r²SCAN is typically 25 to 35% too narrow, by our tests."], "caution": "Some of these results are doubtful; see the notes after them.", "values": {"filled_shells": {"K 3p": {"electrons_per_atom": 6.0, "centre_eV": -10.87, "lower_mark_eV": -11.0, "upper_mark_eV": -10.7}, "Zn 3d": {"electrons_per_atom": 10.0, "centre_eV": -3.24, "lower_mark_eV": -4.8, "upper_mark_eV": -1.2}, "F 2p": {"electrons_per_atom": 5.8, "centre_eV": -2.54, "lower_mark_eV": -4.8, "upper_mark_eV": -1.3}}, "shares_within_0.3_eV_of_the_valence_band_top_percent": {"F 2p": 58, "Zn 3d": 41, "the rest": 1}, "shares_within_0.3_eV_of_the_conduction_band_bottom_percent": {"F 2p": 3, "the rest": 97}, "shares_of_the_highest_filled_state_percent": {"F 2p": 57, "Zn 3d": 42}, "shares_of_the_lowest_empty_state_percent": {"F 2p": 2, "the rest": 98}}, "structure": {"cell": {"a": 4.05, "c": 21.085}, "sites": [["K", "2a", 0, 0, 0], ["K", "4e", 0, 0, 0.1844], ["Zn", "4e", 0, 0, 0.4035], ["F", "2b", 0, 0, 0.5], ["F", "4e", 0, 0, 0.3083], ["F", "8g", 0, 0.5, 0.0949]], "relaxed_in": "r²SCAN", "starting_structure": "a measured one from the Crystallography Open Database"}, "ground_state": {"method": "r²SCAN", "program": "our DFT code", "energy_above_hull_meV_per_atom": 0, "magnetic_order": "none"}, "notes_on_the_results": {"notes": ["The highest energy at which K 3p holds most of the states is −10.61 eV, and the next band begins 4.55 eV above that.", "The rest of the states lies in shells that aren't named, such as most elements' outer s, or in no orbital, as between the atoms. At the conduction-band bottom it is so large that the named shells are a poor description. Most metals' empty p shells aren't projected on, so their neighbours' counts and shares take in part of that weight."]}, "run_times": {"this_property": ["Our DFT code, r²SCAN single point with density of states (12 atoms, 7×7×7 k-mesh, 14×14×14 k-mesh for the density of states): 14 s on 16 vCPUs (AMD EPYC)."]}}